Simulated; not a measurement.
{"formula": "NaOH", "space_group": "Pbcm", "property": "orbital make-up of the electronic states", "method": {"name": "r²SCAN, with Löwdin's projections of the states", "program": "our DFT code", "known_error": "In our tests on 61 crystals, our DFT code and VASP agreed within 0.05 eV on a centre and 1 point on a share nine times in ten, but another choice of orbitals often changes a share by 10 to 60% of itself, and typically moves a centre by 0.1 eV, or by 0.3 for an early metal's d and 0.7 for a metal's p."}, "notes": ["Our DFT code projects the states on free atoms' orbitals, made orthogonal by Löwdin's method, and our own script averages over energy, so counts and shares are approximate.", "A shell's centre is the mean energy of the middle 80% of its filled states, over all its element's atoms, and its marks are the means around their 10% and 90% points. Its count includes its share of the bonds, so a formally empty shell has one too.", "What a shell has below the lowest energy that is counted, as in the 2s bands of N, O and F, is left out, so its count can be short.", "Energies are from the valence-band top, and states are counted down to −12 eV. A shell may have gaps between its marks, so its centre is a mean and needn't be a level. Weight in a distant band can pull a mark far out, and the centre too.", "The shares of the highest filled and the lowest empty state are means over any states that are degenerate with them. Those within 0.3 eV can differ, since a flatter band nearby can outweigh that state.", "The remaining notes are on the crystal's structure and ground state.", "The gap in r²SCAN is typically 20 to 30% too narrow, by our tests."], "caution": "Some of these results are doubtful; see the notes after them.", "values": {"filled_shells": {"O 2p": {"electrons_per_atom": 5.2, "centre_eV": -1.73, "lower_mark_eV": -4.9, "upper_mark_eV": -0.5}, "H 1s": {"electrons_per_atom": 0.3, "centre_eV": -4.72, "lower_mark_eV": -5.3, "upper_mark_eV": -4.0}}, "shares_within_0.3_eV_of_the_valence_band_top_percent": {"O 2p": 98, "the rest": 2}, "shares_within_0.3_eV_of_the_conduction_band_bottom_percent": {"H 1s": 7, "O 2p": 4, "the rest": 89}, "shares_of_the_highest_filled_state_percent": {"O 2p": 99, "the rest": 1}, "shares_of_the_lowest_empty_state_percent": {"H 1s": 7, "O 2p": 2, "the rest": 92}}, "structure": {"cell": {"a": 3.129, "b": 5.934, "c": 6.124}, "sites": [["Na", "4c", 0.1636, 0.25, 0], ["O", "4d", 0.2894, 0.5724, 0.25], ["H", "4d", 0.4522, 0.9835, 0.25]], "relaxed_in": "r²SCAN", "starting_structure": "a calculated one from the Materials Project"}, "ground_state": {"method": "r²SCAN", "program": "our DFT code", "energy_above_hull_meV_per_atom": 0, "magnetic_order": "none"}, "notes_on_the_results": {"notes": ["The rest of the states lies in shells that aren't named, such as most elements' outer s, or in no orbital, as between the atoms. At the conduction-band bottom it is so large that the named shells are a poor description. Most metals' empty p shells aren't projected on, so their neighbours' counts and shares take in part of that weight."]}, "run_times": {"this_property": ["Our DFT code, r²SCAN single point with density of states (12 atoms, 160 k-points, 1,620-point k-mesh for the density of states): 9 s on 16 vCPUs (AMD EPYC)."]}}